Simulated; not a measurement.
{"formula": "AlAs", "space_group": "P6_3mc", "property": "point defect", "of": {"defect": "interstitial Al"}, "method": {"name": "HSE06 supercell at one k-point, with the atoms held where r²SCAN left them after a search in PBEsol, and corrected for its size", "program": "VASP 6.6.1, with our DFT code for the band gap and the permittivities, and pydefect 0.10.1 for the correction"}, "notes": ["Charges from +3 to +1 were calculated, in a supercell of 48 atoms whose images lie 10.4 Å apart. There, at one mean-value k-point, away from Γ, VASP relaxed ten defect structures with PBEsol, and then, with r²SCAN, the best at each charge that the defect held. A relaxation stops, often at its first step in the second functional, once it is predicted to gain under 4 meV more in the first or 8 meV in the second, and that gain is counted. One that runs out of steps may have up to 50 meV left. The size correction (after Kumagai and Oba) uses a static permittivity of 10.0 to 10.7 by axis.", "Each charge's spin was chosen at a k-point that splits degenerate levels, and in PBEsol unless another came close there, so a higher one may be the true one. Only the nearest neighbours are listed, so longer bonds may be left out.", "A shallow level's depth isn't the hybrid's own, since the model takes its mass and permittivity from the study in r²SCAN.", "The remaining notes are on the crystal's structure and ground state.", "The gap in r²SCAN is typically 20 to 30% too narrow, by our tests."], "caution": "Some of these results are doubtful; see the notes after them.", "values": {"host_band_gap_eV": 2.39, "stable_charges": [2, 1, 0], "further_charges_may_be_stable": true, "transition_levels": [{"charges": "+2/+1", "above_valence_band_eV": 0.5, "below_conduction_band_eV": 1.89}, {"charges": "+1/0", "above_valence_band_eV": 2.35, "below_conduction_band_eV": 0.04, "kind": "shallow donor"}]}, "structure": {"cell": {"a": 4.007, "c": 6.586}, "sites": [["Al", "2b", "1/3", "2/3", 0], ["As", "2b", "1/3", "2/3", 0.3744]], "relaxed_in": "r²SCAN", "starting_structure": "a calculated one from the Alexandria database"}, "ground_state": {"method": "r²SCAN", "program": "our DFT code", "energy_above_hull_meV_per_atom": 6, "magnetic_order": "none"}, "notes_on_the_results": {"notes": ["VASP then ran HSE06 on three of the defect's structures and on the perfect cell, with the atoms held. Those are the states that were stable in r²SCAN or might become so, and the hybrid hasn't tested any other charge. The valence-band top is the perfect cell's highest level, moved by r²SCAN's step from its k-point to the true top, and the gap of 2.4 eV is HSE06's by our DFT code.", "As the Fermi level rises through the gap, the defect's charge goes from +2 to +1, then 0. (+2/+1) lies 0.50 eV above the valence-band top and 1.89 eV below the conduction-band bottom. (+1/0) is shallow: no supercell had that charge, and a hydrogen-like model with a calculated band mass of 0.32 free-electron masses binds it by roughly 0.042 eV. No negative state was found to be stable in the gap.", "Counting from the valence-band top, the study from r²SCAN's energies, in the same gap, has (+2/+1) at 0.60 eV; (+1/0) shallow, about 0.042 eV from the conduction-band bottom by a hydrogen-like model.", "At a charge of +2, with one unpaired electron and 42% of the atoms' spin on one Al, it has 6 As at 2.58 to 3.10 Å and 3 Al at 2.77 Å. At a charge of +1, it has 6 As at 2.63 to 3.14 Å and 6 Al at 2.71 to 3.17 Å.", "No run was made at a charge of 0, so a deeper state there isn't ruled out. No run was made at a negative charge, since the search stops where PBEsol shows no level of the defect's own for more electrons, so such a state isn't ruled out.", "The remaining notes are on the crystal's structure and ground state.", "The crystal lies 6 meV per atom above another structure of this formula, a measured one (COD 1540257) in space group F-43m."], "on_the_method": {"known_error": "This sort of defect wasn't checked systematically, but donors' levels deeper than 0.1 eV were 0.3 eV from measured ones on average, and anion vacancies' 0.5 eV."}}, "run_times": {"this_property": ["Our DFT code, r²SCAN single point (4 atoms, 144 k-points): 5 s on 4 vCPUs (Intel Xeon).", "Our DFT code, HSE06 single point with band energies (4 atoms, 144 k-points, bands at 1 k-point): 11 s on 16 vCPUs (Intel Xeon).", "Our DFT code, r²SCAN single point with band energies (4 atoms, 245 k-points, bands at 4 k-points): 6 s on 4 vCPUs (Intel Xeon).", "Our DFT code, r²SCAN DFPT Γ-point phonons, permittivity and Born charges with their ground state (4 atoms, 196 k-points, 600-point k-mesh for the density and further k-points of its own for the field's response): 38 s on 4 vCPUs (AMD EPYC).", "pydefect, finite-size charge corrections, 16 runs: 2 to 4 s each on 4 vCPUs, summing to 50 s.", "Its runs, timed or not, include those on the perfect crystal, and the semilocal search for the defect's structures."]}}